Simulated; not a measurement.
{"step": "BN* → B* + N*", "face": "IrSi(011)", "about": "Part of a survey of atoms and small clusters of C, B, Si and P, some with N or O, which a precursor or co-reactant might leave in the thermal atomic layer deposition of IrSi on itself. The slab was cut from the crystal at rev-vdW-DF2's lattice (a = 5.556, b = 3.295, c = 6.265 Å), and is 7.4 Å thick, with its lowest 50% of atoms held and Si outermost. In rev-vdW-DF2 it had the lowest surface energy, by only 1 to 3%, of 38 endings of 9 low-index faces that aren't polar, each in its smallest cell, at chemical potentials midway between those of the film's equilibria with its two neighbouring solids. In rev-vdW-DF2's tests of this slab with Cl, CO and an adatom, a finer k-mesh than the energies' moved an energy of adsorption by up to 0.03 eV (1.6%), and more held layers by 0.07 eV (4.1%), where the percentages are of those energies' mean size.", "method": "Plane-wave PAW DFT in our DFT code. rev-vdW-DF2 made the structures and vibrations, from starts that learned potentials proposed, and r²SCAN+rVV10, optB88-vdW and RPBE are single points on those structures. optB88-vdW is close kin to rev-vdW-DF2, so their agreement shows little, and RPBE has no dispersion, so it binds large fragments too weakly. A star marks what is adsorbed. Each fragment is alone in its cell on a clean face, where a film that grows is crowded and rough. Energies are electronic, with no zero-point energy unless they say so. The slab is Ir48Si48, with its lowest 48 atoms held, in a cell of 1.57 nm² by 22.5 Å, with a dipole correction. Its k-mesh is 2×2 shifted for structures and 2×2 shifted for energies, which are extrapolated from a Gaussian smearing of 0.2 eV. Each energy had a search for lower electronic states. rev-vdW-DF2's also tested for a magnet, and the other methods have spin only where it found one. Wavenumbers are with the slab held still, so by the reduced mass the stretch of a bond to one of its atoms is too low, by up to about half where that atom is much the lighter. Reactants and products are each at their lowest found, and apart, from runs that aren't among those timed here. Atoms count as bonded within 1.22 times the sum of their covalent radii plus 0.1 Å, and hollows of different stacking aren't told apart.", "search": "The learned potential PET-MAD began 18 scans and 40 guesses with the bonds half made, and refined the lowest, which it also tried at 24 other places. Another learned potential climbed from 32 copies of the lowest tops. DFT tried 3 of the lowest paths, and a lower one may exist. Moves between sites and conformers are taken to be faster than the step. One calculator jumped between all these structures, which is the likely cause of any warning on its trajectory's energy.", "known_errors": ["Against 15 barriers of small molecules on Ru, Rh, Ir and NiAl, derived from measurements (three are those of functionals that match molecular beams, one of them RPBE), the mean absolute error was 0.41 eV (46% of the mean size) in rev-vdW-DF2, 0.50 (55%) in r²SCAN+rVV10, 0.35 (39%) in optB88-vdW and 0.16 (18%) in RPBE. On average rev-vdW-DF2 put the 7 from the gas 0.56 eV (77%) too low, the 5 splittings on the surface 0.29 eV (31%) too low and the 3 recombinations 0.28 eV (22%) too high. In rev-vdW-DF2, 29 differences between them of over 0.2 eV (0.87 on average) were 58% off, and 86% had the right sign. So rev-vdW-DF2 missed our pass mark (0.2 eV and 25%, with differences under 50% off and 85% right in sign). RPBE met it. Trends between faces are barely tested. No measured case had a halogen, a precursor or a large ligand, or was on Mo or a silicide.", "No measured case had B, Si, P, a bare cluster or a C–C scission, and the error in an energy of formation grows with each atom.", "A random 162 steps were searched again on PET-MAD alone, about three times as hard and from another seed. In rev-vdW-DF2 its top was over 0.1 eV lower (about 14% of a typical barrier) in 24, and that much higher in 11. Only 10 of the lower ones were converged saddles that lead to the products, and those were at most 0.5 eV lower.", "As a test of the program alone, VASP made r²SCAN+rVV10 single points on the same structures for 1099 steps of smaller fragments without spin. Its barriers differed from our DFT code's by a mean 0.004 eV (0.6% of their mean size), and by at most 0.03."], "outcome": "The top is a saddle that was converged on DFT's forces, with a negative curvature along its mode. DFT relaxations from its two sides gave the structures before and after it. Those could stop at 0.05 eV/Å, so either may be a shelf and no true minimum.", "top_above_the_reactants_eV": {"rev-vdW-DF2": 2.75, "r²SCAN+rVV10": 2.96, "optB88-vdW": 2.85, "RPBE": 2.7, "range": "0.26 eV, 9% of their mean size (0.21 eV without RPBE)"}, "reaction_energy_eV": {"rev-vdW-DF2": 2.2, "r²SCAN+rVV10": 2.46, "optB88-vdW": 2.23, "RPBE": 2.16, "range": "0.30 eV, 13% of their mean size (0.26 eV without RPBE)", "signs": "agree"}, "rates": {"about": "By transition-state theory, at kT/h over the highest in free energy of the top and the two sides, with no tunnelling, diffusion or count of equivalent paths. Where two fragments meet, a constant is per site, and is to be multiplied by both coverages. The adsorbate's atoms vibrate harmonically on a rigid slab, with imaginary modes and those under 50 cm⁻¹ raised to that, which understates the entropy of what is loosely bound.", "°C": [200, 300, 400], "forward": {"rev-vdW-DF2_zero_point_change_to_the_top_eV": -0.07, "rev-vdW-DF2_prefactor_over_the_top_at_300_°C_per_s": "6.1e+12", "log10_rate_constant_per_s": {"rev-vdW-DF2": [-15.7, -10.7, -7.2], "r²SCAN+rVV10": [-18.1, -12.6, -8.8], "optB88-vdW": [-16.9, -11.7, -8.0], "RPBE": [-15.3, -10.3, -6.9], "range": [2.8, 2.3, 1.9], "range_without_RPBE": [2.4, 1.9, 1.6]}}, "backward": {"rev-vdW-DF2_zero_point_change_to_the_top_eV": -0.04, "rev-vdW-DF2_prefactor_over_the_top_at_300_°C_per_s": "1.0e+13", "log10_rate_constant_per_s": {"rev-vdW-DF2": [7.6, 8.6, 9.3], "r²SCAN+rVV10": [8.0, 8.9, 9.6], "optB88-vdW": [6.8, 7.9, 8.7], "RPBE": [7.7, 8.6, 9.3], "range": [1.2, 1.0, 0.9], "range_without_RPBE": [1.2, 1.0, 0.9]}}}, "in_rev-vdW-DF2": {"apart": {"BN*": "B to 2 Ir; N to 1 Si", "B*": "B to 3 Ir and 1 Si", "N*": "N to 2 Ir and 1 Si"}, "along_the_path": {"before": {"eV_against_the_top_on_the_structures_mesh": -2.17, "parting_B1–N2_Å": 1.34, "bonded": "B to 2 Ir and 1 Si; N to 1 Si"}, "top": {"eV_against_the_top_on_the_structures_mesh": 0.0, "parting_B1–N2_Å": 2.12, "bonded": "B to 3 Ir and 2 Si; N to 2 Ir and 1 Si"}, "after": {"eV_against_the_top_on_the_structures_mesh": -0.22, "parting_B1–N2_Å": 2.7, "bonded": "B to 3 Ir and 2 Si; N to 2 Ir and 1 Si"}}, "at_the_top": {"bonds_to_the_slab_Å": {"B1–Si(s)": [2.06, 2.1], "B1–Ir(s)": [2.23, 2.26, 2.33], "N2–Si(s)": [1.8], "N2–Ir(s)": [2.1, 2.19]}, "bader_charge_e": -1.49, "bader_charges_e": {"B1": -0.2, "N2": -1.29}, "work_function_eV": {"clean": 4.95, "with_it": 5.0}, "d_band_centre_of_the_bonded_atoms_when_clean_eV": -2.11, "largest_move_of_a_slab_atom_Å": 0.37, "wavenumbers_cm-1": "210i 370 388 403 514 534", "structure_Å": "B1 0.00 0.00 0.27; N2 1.38 -1.53 0.77; Si(s) -0.03 -0.30 -1.77; Ir(s) 0.13 2.04 -0.69; Ir(s) 2.08 0.10 -0.51; Ir(s) -1.77 -1.32 -0.47; Si(s) -1.86 0.97 0.29; Ir(s) 0.64 -2.58 -0.90; Si(s) 2.98 -2.23 0.34"}}, "run_times": ["a search for a fragment's poses with the learned potential PET-MAD (98 atoms): 150 s on 16 vCPUs (AMD EPYC).", "a search for a step's saddles with the learned potential PET-MAD (98 atoms): 1,202 s on 16 vCPUs (Intel Xeon).", "rev-vdW-DF2 search for a saddle and its ends in our DFT code, with the learned potential PET-MAD choosing the steps (98 atoms): 1,320 s on 16 vCPUs (Intel Xeon).", "rev-vdW-DF2 relaxation of a slab in our DFT code (96 atoms): 55 s on 16 vCPUs (AMD EPYC).", "rev-vdW-DF2 single point on a slab in our DFT code, with a search for lower electronic states, 3 runs (96 to 98 atoms): 24 to 875 s each on 16 vCPUs (AMD EPYC, Intel Xeon).", "r²SCAN+rVV10 single point on a slab in our DFT code, with a search for lower electronic states, 2 runs (96 to 98 atoms): 126 to 308 s each on 16 vCPUs (AMD EPYC, Intel Xeon).", "optB88-vdW single point on a slab in our DFT code, with a search for lower electronic states, 2 runs (96 to 98 atoms): 24 to 31 s each on 16 vCPUs (AMD EPYC).", "RPBE single point on a slab in our DFT code, with a search for lower electronic states, 2 runs (96 to 98 atoms): 22 to 31 s each on 16 vCPUs (AMD EPYC).", "searches for saddles and their ends with a learned potential, and not DFT (98 atoms): 34 s on one shared H100.", "rev-vdW-DF2 force constants of an adsorbate by finite differences in our DFT code (98 atoms): 210 s on 16 vCPUs (AMD EPYC)."]}